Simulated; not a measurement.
{"formula": "C14H26AuF6N10Ni2O4P", "space_group": "P-1", "property": "electric field gradients and quadrupole couplings", "method": {"name": "r²SCAN+rVV10", "program": "our DFT code", "known_error": "These runs use our DFT code's usual PAW data, as the ground state did."}, "notes": ["The gradients are for atoms at rest. Vzz is the tensor's principal value of largest size. A coupling is the size of eQVzz/h, for the isotope's tabulated quadrupole moment Q (Stone, IAEA, INDC(NDS)-0833, 2021). A site's number counts its element's sites in the structure's order.", "Spin–orbit coupling is left out, which can move the gradients at and beside Au. In our tests it moved some heavy elements' by next to nothing, and Bi's in Bi₂Se₃ by over half.", "The gradients are those of the magnetic state, whose order, uneven filling of the orbitals or slight distortion can give a site a gradient or an asymmetry that the structure's symmetry forbids. Where it makes a site's atoms differ, the largest is given. An NQR line leaves out the hyperfine field of that order, which would split it.", "Our tests had no ²H, and no ¹⁴N in a molecule. Where water or a CH₃, NH₃ or NH₄ group turns, a measured coupling is an average, and can be far smaller.", "The remaining notes are on the crystal's structure and ground state.", "Without a U, the gap in r²SCAN+rVV10 of a compound with moments on an open d shell can be several times too narrow.", "r²SCAN+rVV10 can choose the wrong magnetic order, or give one to a crystal that really has none."], "structure": {"cell": {"a": 7.02, "b": 7.044, "c": 14.215, "alpha": 77.53, "beta": 76.34, "gamma": 76.52}, "sites": [["Ni", "2i", 0.339, 0.3355, 0.1837], ["Au", "1a", 0, 0, 0], ["C", "2i", 0.096, 0.5572, 0.3397], ["C", "2i", 0.1315, 0.1079, 0.0811], ["C", "2i", 0.151, 0.149, 0.882], ["C", "2i", 0.2766, 0.653, 0.2918], ["C", "2i", 0.3763, 0.8332, 0.6925], ["C", "2i", 0.4055, 0.5837, 0.9994], ["C", "2i", 0.4608, 0.6303, 0.6639], ["P", "1b", 0, 0, 0.5], ["O", "2i", 0.2744, 0.5834, 0.0766], ["O", "2i", 0.3982, 0.7068, 0.9214], ["N", "2i", 0.0703, 0.4305, 0.2749], ["N", "2i", 0.2117, 0.1768, 0.1236], ["N", "2i", 0.241, 0.2375, 0.8149], ["N", "2i", 0.4468, 0.5019, 0.2564], ["N", "2i", 0.4631, 0.1007, 0.2798], ["H", "2i", 0.0222, 0.489, 0.7708], ["H", "2i", 0.0363, 0.3278, 0.6453], ["H", "2i", 0.006, 0.3162, 0.3154], ["H", "2i", 0.117, 0.464, 0.4098], ["H", "2i", 0.2443, 0.7643, 0.2282], ["H", "2i", 0.2554, 0.8242, 0.7568], ["H", "2i", 0.3119, 0.7257, 0.3444], ["H", "2i", 0.3171, 0.9365, 0.6324], ["H", "2i", 0.3614, 0.0621, 0.3408], ["H", "2i", 0.3461, 0.5675, 0.6476], ["H", "2i", 0.4244, 0.3557, 0.4027], ["H", "2i", 0.4475, 0.4271, 0.7899], ["H", "2i", 0.4783, 1.0215, 0.7522], ["F", "2i", 0.0402, 0.0089, 0.3823], ["F", "2i", 0.1424, 0.7838, 0.5117], ["F", "2i", 0.1912, 0.1025, 0.4863]], "relaxed_in": "r²SCAN+rVV10", "starting_structure": "a measured one from the Crystallography Open Database"}, "values": {"sites": {"Ni": {"Vzz_1e21_V_per_m2": -0.98, "asymmetry": 0.26, "isotope": "61Ni", "quadrupole_coupling_size_MHz": 3.82, "highest_NQR_line_MHz": 1.93}, "Au": {"Vzz_1e21_V_per_m2": 53.4, "asymmetry": 0.06, "Vzz_axis": "at 90° to its shortest bond (to C)", "isotope": "197Au", "quadrupole_coupling_size_MHz": 706, "highest_NQR_line_MHz": 353}, "C1": {"Vzz_1e21_V_per_m2": 2.76, "asymmetry": 0.31}, "C2": {"Vzz_1e21_V_per_m2": -4.44, "asymmetry": 0.04}, "C3": {"Vzz_1e21_V_per_m2": -4.85, "asymmetry": 0.02}, "C4": {"Vzz_1e21_V_per_m2": 2.65, "asymmetry": 0.28}, "C5": {"Vzz_1e21_V_per_m2": 2.7, "asymmetry": 0.31}, "C6": {"Vzz_1e21_V_per_m2": 3.87, "asymmetry": 0.12}, "C7": {"Vzz_1e21_V_per_m2": 2.54, "asymmetry": 0.24}, "P": {"Vzz_1e21_V_per_m2": -0.44, "asymmetry": 0.26}, "O1": {"Vzz_1e21_V_per_m2": -10.4, "asymmetry": 0.64, "isotope": "17O", "quadrupole_coupling_size_MHz": 6.45, "highest_NQR_line_MHz": 1.81}, "O2": {"Vzz_1e21_V_per_m2": -10.3, "asymmetry": 0.66, "isotope": "17O", "quadrupole_coupling_size_MHz": 6.38, "highest_NQR_line_MHz": 1.79}, "N1": {"Vzz_1e21_V_per_m2": -6.71, "asymmetry": 0.37, "isotope": "14N", "quadrupole_coupling_size_MHz": 3.32, "highest_NQR_line_MHz": 2.79}, "N2": {"Vzz_1e21_V_per_m2": -6.6, "asymmetry": 0.09, "isotope": "14N", "quadrupole_coupling_size_MHz": 3.26, "highest_NQR_line_MHz": 2.52}, "N3": {"Vzz_1e21_V_per_m2": -7.88, "asymmetry": 0.01, "isotope": "14N", "quadrupole_coupling_size_MHz": 3.9, "highest_NQR_line_MHz": 2.93}, "N4": {"Vzz_1e21_V_per_m2": -7.72, "asymmetry": 0.31, "isotope": "14N", "quadrupole_coupling_size_MHz": 3.81, "highest_NQR_line_MHz": 3.16}, "N5": {"Vzz_1e21_V_per_m2": -6.66, "asymmetry": 0.35, "isotope": "14N", "quadrupole_coupling_size_MHz": 3.29, "highest_NQR_line_MHz": 2.76}, "H1": {"Vzz_1e21_V_per_m2": 3.31, "asymmetry": 0.12, "isotope": "2H", "quadrupole_coupling_size_MHz": 0.228, "highest_NQR_line_MHz": 0.178}, "H2": {"Vzz_1e21_V_per_m2": 2.6, "asymmetry": 0.05, "isotope": "2H", "quadrupole_coupling_size_MHz": 0.18, "highest_NQR_line_MHz": 0.137}, "H3": {"Vzz_1e21_V_per_m2": 3.42, "asymmetry": 0.12, "isotope": "2H", "quadrupole_coupling_size_MHz": 0.237, "highest_NQR_line_MHz": 0.185}, "H4": {"Vzz_1e21_V_per_m2": 2.62, "asymmetry": 0.05, "isotope": "2H", "quadrupole_coupling_size_MHz": 0.181, "highest_NQR_line_MHz": 0.138}, "H5": {"Vzz_1e21_V_per_m2": 2.59, "asymmetry": 0.06, "isotope": "2H", "quadrupole_coupling_size_MHz": 0.179, "highest_NQR_line_MHz": 0.137}, "H6": {"Vzz_1e21_V_per_m2": 2.58, "asymmetry": 0.06, "isotope": "2H", "quadrupole_coupling_size_MHz": 0.179, "highest_NQR_line_MHz": 0.137}, "H7": {"Vzz_1e21_V_per_m2": 2.6, "asymmetry": 0.04, "isotope": "2H", "quadrupole_coupling_size_MHz": 0.179, "highest_NQR_line_MHz": 0.136}, "H8": {"Vzz_1e21_V_per_m2": 2.59, "asymmetry": 0.05, "isotope": "2H", "quadrupole_coupling_size_MHz": 0.179, "highest_NQR_line_MHz": 0.137}, "H9": {"Vzz_1e21_V_per_m2": 3.39, "asymmetry": 0.1, "isotope": "2H", "quadrupole_coupling_size_MHz": 0.234, "highest_NQR_line_MHz": 0.182}, "H10": {"Vzz_1e21_V_per_m2": 2.6, "asymmetry": 0.04, "isotope": "2H", "quadrupole_coupling_size_MHz": 0.18, "highest_NQR_line_MHz": 0.136}, "H11": {"Vzz_1e21_V_per_m2": 2.6, "asymmetry": 0.06, "isotope": "2H", "quadrupole_coupling_size_MHz": 0.179, "highest_NQR_line_MHz": 0.137}, "H12": {"Vzz_1e21_V_per_m2": 3.24, "asymmetry": 0.14, "isotope": "2H", "quadrupole_coupling_size_MHz": 0.224, "highest_NQR_line_MHz": 0.176}, "H13": {"Vzz_1e21_V_per_m2": 3.33, "asymmetry": 0.11, "isotope": "2H", "quadrupole_coupling_size_MHz": 0.23, "highest_NQR_line_MHz": 0.179}, "F1": {"Vzz_1e21_V_per_m2": 18.6, "asymmetry": 0.01}, "F2": {"Vzz_1e21_V_per_m2": 18.9, "asymmetry": 0.03}, "F3": {"Vzz_1e21_V_per_m2": 18.7, "asymmetry": 0.04}}}, "ground_state": {"method": "r²SCAN+rVV10", "program": "our DFT code", "energy_above_hull_meV_per_atom": 212, "magnetic_order": "antiferromagnetic"}, "notes_on_the_results": {"notes": ["By Löwdin's projections in our DFT code, Au's d orbitals hold 9.06 electrons, and dxy + dx²−y² − (dxz + dyz)/2 − dz² is −0.61, with z along the axis of Vzz. These counts move charge from anions to cations, so they compare only between sites with like neighbours, and to about 0.03 electron. A positive imbalance makes Vzz more positive, but uneven p orbitals, which aren't counted, often outweigh it.", "The gradient at Au is less sure than the known error says. Those of linear gold(I) were 11 to 38% too small, and those of square-planar gold(III) up to 1.9 mm/s off, most of all where the measured one is near zero.", "The gradient at Ni is less sure than the known error says. In our repeats of gradients over 0.3 × 10²¹ V/m² that passed our other checks, our DFT code's and VASP's sizes differed by over a quarter at 17 of 48 sites of Ni, against 4% of the sites of most other elements.", "The remaining notes are on the crystal's structure and ground state.", "Its volume ends 6% smaller than in the measured structure from which it began. The calculation leaves out thermal and zero-point expansion."]}, "run_times": {"this_property": ["Our DFT code, r²SCAN+rVV10 single point with electric field gradients (64 atoms, 72 k-points, spin-polarised): 5.1 min on 16 vCPUs (Intel Xeon).", "Our DFT code, r²SCAN+rVV10 single point (64 atoms, 72 k-points, spin-polarised): 5.5 min on 16 vCPUs (AMD EPYC).", "Together these used 2.8 vCPU-hours."]}}